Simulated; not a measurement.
{"formula": "CH5NaO6P2", "space_group": "P2_1/c", "property": "effective masses", "method": {"name": "r²SCAN+rVV10 without spin–orbit coupling or phonons, as the bare bands' conductivity masses, averaged over each edge's carriers at 300 K", "program": "The DFT code and BoltzTraP2 26.3.1", "known_error": "We have no test on bands as narrow as its holes', whose masses depend strongly on the functional, and whose real carriers often hop as small polarons, while in our tests the electrons' masses of 12 semiconductors were 8% off HSE06's."}, "notes": ["A carrier's mass is the harmonic mean over directions.", "The distance to the next band is the least at one k-point, among the states within 0.1 eV of the edge.", "Values are capped at 50 mₑ. A heavier mass is only rough, and the interpolation's noise can make it far too light.", "Coordinates of k are in the reciprocal axes of the conventional cell.", "The remaining notes are on the crystal's structure and ground state.", "The gap in r²SCAN+rVV10 is typically 20 to 30% too narrow, by our tests."], "structure": {"cell": {"a": 7.931, "b": 8.024, "c": 11.272, "beta": 123.01}, "sites": [["Na", "2a", 0, 0, 0], ["Na", "2d", 0.5, 0, 0.5], ["H", "4e", 0.0805, 0.2034, 0.352], ["H", "4e", 0.1754, 0.023, 0.5948], ["H", "4e", 0.2768, 0.7364, 0.5036], ["H", "4e", 0.2807, -0.0295, 0.7742], ["H", "4e", 0.3882, 0.544, 0.739], ["C", "4e", 0.213, 0.0721, 0.697], ["P", "4e", 0.0205, 0.6238, 0.8225], ["P", "4e", 0.4035, 0.2298, 0.7453], ["O", "4e", 0.0233, 0.1784, 0.825], ["O", "4e", 0.1154, 0.7277, 0.4279], ["O", "4e", 0.1556, 0.0262, 0.3748], ["O", "4e", 0.308, 0.1155, 0.1583], ["O", "4e", 0.4556, 0.6495, 0.7979], ["O", "4e", 0.478, 0.7442, 0.0957]], "relaxed_in": "r²SCAN+rVV10", "starting_structure": "a measured one from the Crystallography Open Database"}, "values": {"electron_mass_mₑ": 0.54, "electron_masses_by_direction_mₑ": {"at 4° from the normal to the ab plane": 0.51, "along b": 0.52, "at 4° from a": 0.61}, "electron_density_of_states_mass_mₑ": 0.54, "effective_density_of_conduction_states_at_300_K_per_cm3": 9.9e+18, "conduction_bottom_at": "Γ", "distance_to_the_next_conduction_band_eV": 1.09, "hole_mass_mₑ": 6.9, "hole_masses_by_direction_mₑ": {"along b": 2.5, "at 8° from the normal to the bc plane": 28, "at 8° from c": "over 50"}, "hole_density_of_states_mass_mₑ": 11, "effective_density_of_valence_states_at_300_K_per_cm3": 9.3e+20, "valence_top_at": "zone-boundary point k = (0.5, 0, 0)", "distance_to_the_next_valence_band_eV": 0.0}, "ground_state": {"method": "r²SCAN+rVV10", "program": "dft", "energy_above_hull_meV_per_atom": 30, "magnetic_order": "none"}, "notes_on_the_results": {"notes": ["Holes, whose edge lies at the zone-boundary point k = (0.5, 0, 0): 2.52 mₑ along b, 28.1 at 8° from the normal to the bc plane and 180 at 8° from c, with a harmonic mean of 6.86. Their density-of-states mass, with all bands and valleys, is 11.1 mₑ. At the edge's own wavevector, the next band lies 0.04 eV lower. Among the states within 0.1 eV of the edge, that vertical distance falls to zero."]}, "run_times": {"this_property": ["r²SCAN+rVV10 single point with band energies, 6 runs (60 atoms, 18 k-points): from 9 s (bands at 1 k-point) to 64 s (bands at 320 k-points) on 16 vCPUs (AMD EPYC), summing to 4.2 min.", "BoltzTraP2, band interpolation and Boltzmann transport (60 atoms, 10 bands, 457 irreducible k-points): 6 s on 4 vCPUs (AMD EPYC).", "Together these used 67 vCPU-minutes."]}}